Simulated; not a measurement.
{"formula": "GaSb", "space_group": "R-3m", "property": "Bader charges", "method": {"name": "r²SCAN+rVV10, with Bader's analysis of the density", "program": "our DFT code", "known_error": "In our tests on over 100 crystals, our DFT code's and VASP's mean charges of an element differed by 0.01 e in the median, and by about 0.3 e at most, in perchlorates, where our DFT code's match a calculation with all the electrons."}, "notes": ["A Bader charge is not an oxidation state: in a salt it's usually smaller, and in an alloy it also counts how the atoms share the space.", "Our own script averages the atoms' charges, and gives any maximum of the density on a bond between two like atoms of a non-metal or metalloid to those atoms.", "The values leave out spin–orbit coupling.", "The remaining notes are on the crystal's structure and ground state.", "With spin–orbit coupling a gap in r²SCAN+rVV10 is usually too narrow, so it needn't be nearer the real one than the gap without."], "caution": "The crystal's structure or ground state is in some doubt; see the notes after the results.", "structure": {"cell": {"a": 4.325, "c": 21.233}, "sites": [["Ga", "6c", 0, 0, 0.0577], ["Sb", "6c", 0, 0, 0.4335]], "relaxed_in": "r²SCAN+rVV10", "starting_structure": "a calculated one from the Alexandria database"}, "values": {"mean_charges_e": {"Ga": 0.26, "Sb": -0.26}, "mean_basin_volumes_Å3": {"Ga": 21.5, "Sb": 35.8}}, "ground_state": {"method": "r²SCAN+rVV10", "program": "our DFT code", "energy_above_hull_meV_per_atom": 84, "magnetic_order": "none"}, "notes_on_the_results": {"notes": ["The remaining notes are on the crystal's structure and ground state.", "The crystal lies 84 meV per atom above another structure of this formula, one from the Materials Project in space group F-43m.", "In r²SCAN+rVV10, a gap as narrow as this crystal's is often half the real one, or less."]}, "run_times": {"this_property": ["Our DFT code, r²SCAN+rVV10 single point with Bader charges (4 atoms, 392 k-points): 13 s on 4 vCPUs (Intel Xeon)."]}}